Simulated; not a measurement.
{"formula": "SrGeO3", "space_group": "Pm-3m", "property": "the elastic constants, and the bulk, shear and Young's moduli", "method": {"name": "small strains, starting from the crystal as relaxed in rVV10", "program": "VASP 6.6.1", "run_in": "rVV10", "as_run": ["VASP strained the relaxed crystal, in rVV10."], "in_general": "The cell is strained slightly along each independent direction, its atoms are relaxed, and the elastic constants are read from the stresses, in the ground state's own method and magnetic order. The moduli are Hill's means for a dense polycrystal at 0 K. They say how a perfect crystal gives at first, and nothing of when it yields or breaks. Our DFT code, VASP or ABINIT gives the forces and stresses, and our own scripts fit the constants to them. Outside our DFT code they also relax the atoms, and they correct VASP's stress for its cutoff."}, "notes": ["VASP strained the relaxed crystal, in rVV10."], "values": {"bulk_modulus_in_GPa": 153, "shear_modulus_in_GPa": 113, "Young's_modulus_in_GPa": 273}, "structure": {"cell": {"a": 3.876}, "sites": [["Sr", "1a", 0, 0, 0], ["Ge", "1b", 0.5, 0.5, 0.5], ["O", "3c", 0, 0.5, 0.5]], "relaxed_in": "rVV10", "starting_structure": "a measured one from the Crystallography Open Database"}, "notes_on_the_results": {"notes": ["Elastic constants in GPa (atoms relaxed under strains of about 2%): C₁₁ = 270, C₁₂ = 94.8, C₄₄ = 134.", "A polycrystal, by Hill's mean: bulk modulus 153 GPa, shear modulus 113 GPa, Young's modulus 273 GPa, Poisson's ratio 0.20."]}, "run_times": {"this_calculation": ["The learned potential PET-OMat, finite-difference Hessian to precondition DFT's relaxation, 2 runs (5 atoms): 1 s each on 4 vCPUs (AMD EPYC).", "VASP, rVV10 relaxation in a fixed cell for the elastic constants, 2 runs (5 atoms, 18×18×18 k-mesh, 1 step): 4.3 to 4.4 min each on 16 vCPUs.", "Together these used 2.3 vCPU-hours."]}}